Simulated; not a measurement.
{"formula": "ZnF2·4H2O", "space_group": "Pca2_1", "property": "band gap", "method": {"name": "HSE06, without phonons or spin–orbit coupling, but for the values that name the coupling", "program": "dft", "known_error": "In our tests on crystals of molecules or rare-gas atoms, HSE06's gap was 2 to 4.6 eV narrower than our G₀W₀'s and 3.8 narrower than one measured band gap, though 0.3 above one edge of absorption."}, "notes": ["Coordinates of k are in the reciprocal axes of the conventional cell."], "values": {"band_gap_eV": 7.13, "gap_type": "indirect", "valence_top_at": "zone-boundary point k = (0, 0, 0.5)", "conduction_bottom_at": "Γ", "least_direct_gap_eV": 7.17, "least_direct_gap_at": "Γ", "band_gap_with_spin_orbit_eV": 7.12}, "structure": {"cell": {"a": 12.634, "b": 5.197, "c": 7.335}, "sites": [["Zn", "4a", 0.1232, 0.1931, 0], ["O", "4a", 0.0297, 0.9511, 0.4932], ["O", "4a", 0.0935, 0.4548, 0.2076], ["O", "4a", 0.1565, 0.926, 0.7981], ["O", "4a", 0.2205, 0.3368, 0.5082], ["H", "4a", 0.0183, 0.481, 0.2424], ["H", "4a", 0.0752, 0.9449, 0.385], ["H", "4a", 0.0766, 0.9542, 0.5998], ["H", "4a", 0.1197, 0.6309, 0.1836], ["H", "4a", 0.138, 0.7442, 0.8221], ["H", "4a", 0.1751, 0.3657, 0.4019], ["H", "4a", 0.1764, 0.371, 0.6157], ["H", "4a", 0.2319, 0.926, 0.7588], ["F", "4a", 0.0997, 0.4509, 0.7964], ["F", "4a", 0.1516, 0.9296, 0.1994]], "relaxed_in": "r²SCAN+rVV10", "starting_structure": "a calculated one from the Materials Project"}, "ground_state": {"method": "r²SCAN+rVV10", "program": "dft", "energy_above_hull_meV_per_atom": 0, "band_gap_eV": 5.4, "magnetic_order": "none"}, "notes_on_the_results": {"notes": ["The gap with spin–orbit coupling is HSE06's, less the 0.01 eV that the coupling takes from the gap in r²SCAN on this structure."]}, "run_times": {"this_property": ["HSE06 single point with band energies (60 atoms, 18 k-points, bands at 7 k-points): 50 s on 16 vCPUs (AMD EPYC).", "r²SCAN single point (60 atoms, 24 k-points): 21 s on 4 vCPUs (AMD EPYC).", "r²SCAN single point (60 atoms, 105 k-points): 9 s on 16 vCPUs (AMD EPYC).", "r²SCAN single point with band energies, 3 runs (60 atoms, 24 k-points): from 7 s (bands at 8 k-points) to 31 s (bands at 60 k-points) on 16 vCPUs, summing to 49 s.", "r²SCAN+SOC single point with band energies (60 atoms, 24 k-points, with a search for the band edges over many further k-points): 94 s on 16 vCPUs (AMD EPYC).", "Together these used 55 vCPU-minutes.", "Of these, the runs added for a study of the band edges with spin–orbit coupling (methods run: r²SCAN, r²SCAN+SOC) used 42 vCPU-minutes.", "A calculation may also rest on runs that weren't added for it."]}}